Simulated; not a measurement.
{"formula": "Cd(C2H6OS)2(SCN)2", "space_group": "P-1", "property": "electronic permittivity and Born charges", "method": {"name": "HSE06 perturbation theory, with the ions held, on the structure from r²SCAN+rVV10", "program": "dft", "known_error": "In our tests of HSE06 on 19 crystals without moments, the electronic permittivity was typically 2% from the measured one, and at worst 35% too low, but no tested crystal was molecular or hydrogen-bonded."}, "notes": ["The indices and the reflectance, at normal incidence, hold well below the gap and above the vibrations, and the polarisability is by Clausius and Mossotti's relation. A single permittivity is a mean over directions, and the single index and the reflectance follow from the mean electronic permittivity. The principal indices are listed lowest first, and the birefringence is their spread.", "Tensors have x along a and y in the plane of a and b, and a Born tensor is that of the atom at its site's listed position, with a row for each direction of the field. An element's sites are numbered in the structure's order.", "The structure's stability wasn't tested in HSE06.", "The remaining notes are on the crystal's structure and ground state.", "The gap in r²SCAN+rVV10 is typically 20 to 30% too narrow, by our tests."], "values": {"electronic_permittivity": 2.79, "refractive_index": 1.67, "principal_refractive_indices": [1.592, 1.614, 1.795], "birefringence": 0.204, "reflectance_below_the_gap": 0.063, "electronic_polarisability_Å3_per_formula_unit": 28.7, "electronic_permittivity_tensor": [[3.17, 0, -0.19], [0, 2.6, -0.02], [-0.19, -0.02, 2.6]], "born_charges_e": [{"site": "N", "mean": -1.31, "tensor": [[-2.44, 0.31, 0.69], [0.21, -0.65, -0.12], [0.59, -0.16, -0.85]]}, {"site": "H1", "mean": 0.08, "tensor": [[0.1, 0.02, -0.01], [0.03, 0.05, 0.07], [-0.05, 0.04, 0.09]]}, {"site": "H2", "mean": 0.09, "tensor": [[0.07, -0.03, 0], [-0.01, 0.07, 0.11], [0, 0.08, 0.12]]}, {"site": "H3", "mean": 0.09, "tensor": [[0.05, 0.03, -0.01], [0.04, 0.13, 0.05], [0, 0.03, 0.09]]}, {"site": "H4", "mean": 0.09, "tensor": [[0.06, 0.05, 0.04], [0.02, 0.11, -0.01], [0.01, -0.04, 0.09]]}, {"site": "H5", "mean": 0.09, "tensor": [[0.04, -0.04, 0.01], [-0.07, 0.09, 0], [0.03, 0, 0.14]]}, {"site": "H6", "mean": 0.11, "tensor": [[0.07, 0.02, 0.03], [0.02, 0.11, -0.01], [0.01, 0.01, 0.16]]}, {"site": "Cd", "mean": 2.72, "tensor": [[3.4, 0.13, 0.01], [0.21, 2.39, -0.23], [-0.26, -0.05, 2.37]]}, {"site": "C1", "mean": -0.2, "tensor": [[-0.12, -0.05, -0.05], [-0.06, -0.18, 0.18], [0.05, -0.03, -0.3]]}, {"site": "C2", "mean": -0.23, "tensor": [[-0.25, 0.04, 0.15], [-0.04, -0.22, 0.05], [0.01, 0.07, -0.22]]}, {"site": "C3", "mean": 0.85, "tensor": [[2.31, -0.15, -1.09], [-0.19, -0.04, 0.08], [-0.82, 0.03, 0.28]]}, {"site": "O", "mean": -1.35, "tensor": [[-1.21, -0.69, -0.15], [-0.65, -1.86, -0.01], [0.3, 0.54, -0.99]]}, {"site": "S1", "mean": 1.19, "tensor": [[1.17, 0.49, 0.09], [0.55, 1.6, -0.09], [-0.24, -0.41, 0.8]]}, {"site": "S2", "mean": -0.85, "tensor": [[-1.55, -0.05, 0.31], [0.03, -0.4, -0.19], [0.23, -0.14, -0.61]]}]}, "structure": {"cell": {"a": 5.837, "b": 7.786, "c": 8.081, "alpha": 112.37, "beta": 103.79, "gamma": 95.83}, "sites": [["N", "2i", 0.2532, 0.8104, 0.897], ["H", "2i", 0.0358, 0.7978, 0.5293], ["H", "2i", 0.1573, 0.435, 0.5891], ["H", "2i", 0.1198, 0.6043, 0.3608], ["H", "2i", 0.3203, 0.0752, 0.5406], ["H", "2i", 0.5257, 0.3003, 0.6869], ["H", "2i", 0.51, 0.1205, 0.772], ["Cd", "1a", 0, 0, 0], ["C", "2i", 0.0281, 0.332, 0.6006], ["C", "2i", 0.4078, 0.1806, 0.6843], ["C", "2i", 0.4116, 0.7742, 0.8327], ["O", "2i", -0.0069, 0.8984, 0.2345], ["S", "2i", 0.181, 0.2736, 0.7857], ["S", "2i", 0.3739, 0.284, 0.2615]], "relaxed_in": "r²SCAN+rVV10", "starting_structure": "a measured one from the Crystallography Open Database"}, "ground_state": {"method": "r²SCAN+rVV10", "program": "dft", "energy_above_hull_meV_per_atom": 238, "magnetic_order": "none"}, "notes_on_the_results": {"notes": ["The remaining notes are on the crystal's structure and ground state.", "Its volume ends 6% smaller than in the measured structure from which it began. The calculation leaves out thermal and zero-point expansion."]}, "run_times": {"this_property": ["HSE06 single point (27 atoms, 12 k-points): 10 s on 16 vCPUs (AMD EPYC).", "HSE06 DFPT permittivity and Born charges with their ground state (27 atoms, 12 k-points, further k-points of its own for the field's response): 89 s on 16 vCPUs (AMD EPYC).", "Together these used 26 vCPU-minutes."]}}